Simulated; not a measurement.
{"formula": "YRhO3", "space_group": "Pnma", "property": "large polarons", "method": {"name": "r²SCAN, by Fröhlich's model and Feynman's solution of it, from the band masses, the Born charges and the vibrations at Γ", "program": "dft", "known_error": "In our tests on six simple semiconductors and halides, the electrons' coupling lay within 20% of the value that follows from measurements in five (listed by Devreese, arXiv:cond-mat/0004497) and was half of it in CuCl (whose measured phonon we took from memory), and holes, edges of d or f bands and compounds of Pb, Bi or Po weren't tested."}, "notes": ["Masses are in electron masses, at the polar phonons' energy from each band edge, and α is the Fröhlich coupling. The model leaves out short-range forces, which can trap a carrier whatever its α.", "Here k is in the reciprocal vectors of the cell that is given.", "The remaining notes are on the crystal's structure and ground state.", "In our tests on compounds of Rh, Ir, Pd, Pt or Au with oxygen or a halogen, the gap in r²SCAN was typically 30 to 50% narrower than HSE06's, which may itself be too wide."], "caution": "Some of these results are doubtful; see the notes after them.", "values": {"electron_frohlich_coupling": null, "electron_polaron_binding_meV": null, "electron_polaron_mass_m_e": null, "hole_frohlich_coupling": 1.56, "hole_polaron_binding_meV": 75, "hole_polaron_mass_m_e": 2.7, "mean_longitudinal_polar_phonon_meV": 47}, "structure": {"cell": {"a": 5.751, "b": 7.586, "c": 5.227}, "sites": [["Y", "4c", 0.0836, 0.25, 0.4705], ["Rh", "4a", 0, 0, 0], ["O", "4c", 0.4489, 0.25, 0.6317], ["O", "8d", 0.1907, 0.5615, 0.6775]], "relaxed_in": "r²SCAN", "starting_structure": "a calculated one from the Materials Project"}, "ground_state": {"method": "r²SCAN", "program": "dft", "energy_above_hull_meV_per_atom": 0, "magnetic_order": "none"}, "notes_on_the_results": {"notes": ["ε∞ is 8.31 and ε₀ is 17.3, and 1/ε∞ − 1/ε₀, as a mean over directions, is 0.0626. The longitudinal polar modes that screen most lie between 26 and 81 meV. One mean stands for them only roughly.", "Electrons, at Γ: their bands are flat in some direction, so they have no mass, and the model doesn't apply.", "Holes, at Γ: the conductivity mass is 2.0, and α uses ⟨√m⟩² = 2.0. Summed over the polar modes, α is 1.56, and with a mean phonon of 47 meV the length √(ħ/2mω) is 6.3 Å. The polaron is bound by 75.1 meV, and its mass is 2.7. Another valley at the zone-boundary point k = (0.5, 0, 0.5), 0.08 eV further from the gap, is left out.", "With so narrow a calculated gap, ε∞ and a light band's mass can be far off, and the polarons' values with them."]}, "run_times": {"this_property": ["r²SCAN DFPT Γ-point phonons, permittivity and Born charges with their ground state (20 atoms, 96 k-points, further k-points of its own for the field's response): 4.9 min on 4 vCPUs (Intel Xeon 6975P-C).", "r²SCAN single point with band energies (20 atoms, 54 k-points, bands at 56 k-points): 14 s on 16 vCPUs (Intel Xeon).", "r²SCAN single point with band energies, 6 runs (20 atoms, 54 k-points): from 7 s (bands at 1 k-point) to 14 s (bands at 7 k-points) on 4 vCPUs (Intel Xeon), summing to 62 s.", "Together these used 27 vCPU-minutes."]}}